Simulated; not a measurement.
{"formula": "RbZn2InBr6", "space_group": "C2/c", "property": "orbital make-up of the electronic states", "method": {"name": "r²SCAN+rVV10, with Löwdin's projections of the states", "program": "our DFT code", "known_error": "In our tests on 61 crystals, our DFT code and VASP agreed within 0.05 eV on a centre and 1 point on a share nine times in ten, but another choice of orbitals often changes a share by 10 to 60% of itself, and typically moves a centre by 0.1 eV, or by 0.3 for an early metal's d and 0.7 for a metal's p."}, "notes": ["Our DFT code projects the states on free atoms' orbitals, made orthogonal by Löwdin's method, and our own script averages over energy, so counts and shares are approximate.", "A shell's centre is the mean energy of the middle 80% of its filled states, over all its element's atoms, and its marks are the means around their 10% and 90% points. Its count includes its share of the bonds, so a formally empty shell has one too.", "In our tests against measurement (in arXiv:1505.05245 and arXiv:2007.11150), r²SCAN put the d states of Zn and Cd 1.6 to 3.2 eV too high.", "Energies are from the valence-band top, and states are counted down to −17 eV. A shell may have gaps between its marks, so its centre is a mean and needn't be a level. Weight in a distant band can pull a mark far out, and the centre too.", "The shares of the highest filled and the lowest empty state are means over any states that are degenerate with them. Those within 0.3 eV can differ, since a flatter band nearby can outweigh that state.", "These states are calculated without spin–orbit coupling, which would split Br 4p, In 5p and Rb 4p.", "The remaining notes are on the crystal's structure and ground state.", "The gap of a halide in r²SCAN+rVV10 is typically 25 to 35% too narrow, by our tests."], "caution": "Some of these results are doubtful; see the notes after them.", "values": {"filled_shells": {"Rb 4p": {"electrons_per_atom": 6.0, "centre_eV": -9.91, "lower_mark_eV": -10.0, "upper_mark_eV": -9.8}, "Zn 3d": {"electrons_per_atom": 10.0, "centre_eV": -6.12, "lower_mark_eV": -6.3, "upper_mark_eV": -5.5}, "In 5s": {"electrons_per_atom": 1.9, "centre_eV": -2.09, "lower_mark_eV": -3.9, "upper_mark_eV": -0.1}, "In 5p": {"electrons_per_atom": 0.9, "centre_eV": null, "lower_mark_eV": null, "upper_mark_eV": -0.4}, "Br 4p": {"electrons_per_atom": 5.6, "centre_eV": -2.04, "lower_mark_eV": -4.2, "upper_mark_eV": -1.0}}, "shares_within_0.3_eV_of_the_valence_band_top_percent": {"Br 4p": 51, "In 5s": 41, "In 5p": 6, "Zn 3d": 1, "the rest": 1}, "shares_within_0.3_eV_of_the_conduction_band_bottom_percent": {"In 5p": 41, "Br 4p": 14, "In 5s": 1, "the rest": 44}, "shares_of_the_highest_filled_state_percent": {"Br 4p": 57, "In 5s": 36, "In 5p": 5, "Zn 3d": 1, "the rest": 2}, "shares_of_the_lowest_empty_state_percent": {"In 5p": 32, "Br 4p": 15, "In 5s": 2, "the rest": 51}}, "structure": {"cell": {"a": 7.617, "b": 18.588, "c": 9.272, "beta": 82.31}, "sites": [["Rb", "4e", 0, 0.0866, 0.25], ["Zn", "8f", 0.1517, 0.3284, 0.4693], ["In", "4e", 0, 0.4868, 0.25], ["Br", "8f", 0.144, 0.3652, 0.0471], ["Br", "8f", 0.1749, 0.0641, 0.5706], ["Br", "8f", 0.2366, 0.2714, 0.6896]], "relaxed_in": "r²SCAN+rVV10", "starting_structure": "a calculated one from the Alexandria database"}, "ground_state": {"method": "r²SCAN+rVV10", "program": "our DFT code", "energy_above_hull_meV_per_atom": 37, "magnetic_order": "none"}, "notes_on_the_results": {"notes": ["Part of In 5p lies far down, among the s bands, which pull its lower mark down to −14.3 eV, and can pull its centre too, which comes out at −3.65 eV, so neither is given as a value.", "The highest energy at which Rb 4p holds most of the states is −9.83 eV, and the next band begins 3.50 eV above that.", "The rest of the states lies in shells that aren't named, such as most elements' outer s, or in no orbital, as between the atoms. At the conduction-band bottom it is so large that the named shells are a poor description. Most metals' empty p shells aren't projected on, so their neighbours' counts and shares take in part of that weight.", "The remaining notes are on the crystal's structure and ground state.", "The crystal's relaxation moved far from the starting structure."]}, "run_times": {"this_property": ["Our DFT code, r²SCAN+rVV10 single point with density of states (20 atoms, 48 k-points, 384-point k-mesh for the density of states): 41 s on 16 vCPUs (AMD EPYC)."]}}